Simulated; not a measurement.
{"film": "amorphous In–Hf oxide (In:Hf = 5:1)", "defect": "a proton", "series": "Protons in whole cells of amorphous oxides, from film to film", "method": "Plane-wave PAW DFT in our DFT code, at the one k-point (¼, ¼, ¼) and at the film's own fixed lattice. r²SCAN found the structures, with the middle of a smooth cutoff at 330 eV in the searches and then at 540 eV. HSE06, DD-PBE0 and HISS are single points at those structures, at 510 eV. DD-PBE0 has 1/ε∞ = 0.243 of exact exchange, by the film's calculated ε∞, and HISS is a double range-separated hybrid. An even number of electrons was relaxed without spin, and then tested for a lower magnetic state in r²SCAN, but not in the hybrids. \"HSE06, relaxed\" has each structure converged again in HSE06. The search alone was at the k-point (½, ½, ½). A site is named by the metals about its O in the perfect film. The proton was relaxed from three starts on every O, and from more on the lower ones, with no anneal of the film. The hydride was relaxed in holes throughout the cell, and again about the lowest. A minimum or a hop wasn't kept if its atoms that move over 0.5 Å are 20 or more, and form a chain across the cell, and so join their own images. A glass can relax for good when it's disturbed. So at low or limiting minima the defect was undone and the film relaxed, and any gain of over 0.05 eV was added back there, and at each minimum that is nearer to that film than to the first. That test can miss a gain, so a low site may still owe some of its depth to one. It can also find a gain that a form hadn't taken, which puts that form too high. At −1, H was also searched throughout the cell as a hydroxyl beside two electrons that metals trap, mostly by drawing two metals together as the O between them made way, or by making room for a lone pair on any Sn, Sb or Ge. That search was at (¼, ¼, ¼), and passed over any form whose undoing left the glass itself lower. Each such form has its own correction for images. It had no hops, so how fast it arises is unknown. Hops between those minima were then tried in rounds, the likeliest to carry the flow first, by nudged elastic bands or from guessed saddles, and each saddle was converged and relaxed down both sides. It gets the lesser of their gains, and lies no lower than either. A converged elastic band also joins its own ends, at its top, and a low one that failed to was run longer, with twice the images. A band can step over a narrow saddle or a gain, or pass through a minimum or a hop that spans the cell, and so may join its ends too low. The search paired only minima whose O lie within 3.5 Å in the perfect film, and tried at most two hops between two O. But the film can shift two O together, so a last stage also allowed pairs whose O lie further apart, and any hop that was guessed to be low. It tried those that were likely to lower the way across, in up to six rounds. The long-range barrier is the top of the lowest way that was found from a site to its own periodic image, over the cell's lowest site, without the zero-point energy. The diffusivity D is that of one defect in equilibrium on the whole periodic network, as the mean of three axes. The search aims at the lowest way in any direction, so D is often that of one channel, which repeats from cell to cell. Rates are from harmonic transition-state theory with quantum modes and no thermal expansion, times Skodje and Truhlar's tunnelling factor for a parabolic barrier. A prefactor is one saddle's rate divided by exp(−barrier/kT), so it includes the zero-point energy, which the barrier leaves out. Every method's rate has r²SCAN's prefactor, in which any other mode within 15 cm⁻¹ of zero counts as 15. The modes are the whole cell's, at the search's settings. A site's share of the time includes its vibrations' free energy, and a rate from the lowest site counts only for that site's share. Only the sites and saddles that matter most were converged at 540 eV, and have their own hybrids and modes. The rest keep the search's energies, moved as those moved on average, though a hybrid can reorder them by a few tenths of an eV. A step's free energy is never taken as lower than that of either end. Where unconverged minima more than halved D in that way, the weightiest were converged too. A missed hop would make D too low, and a missed deeper site too high. A real film also has rarer and deeper sites than one cell, and other defects that trap, so fewer defects should move more slowly there. A formation energy has the Fermi level at the same method's conduction edge, with the atoms at rest, counts O from ½O₂ and H from ½H₂, and has Kumagai and Oba's correction for a charge's images, as the mean over the cell's converged structures at that charge. The level is the Fermi level at which the lowest forms that were found at the two charges tie, wherever they lie in the cell. It's counted from that edge, so one in the gap is negative. D at the edge is for the Fermi level at the conduction edge, if the proton freely becomes the cell's lowest hydride or, where that was searched, its lowest hydroxyl beside two trapped electrons, which are assumed not to move. It counts H's own three modes in each. A hydride can in fact hop, which may raise it by several decades where the (+1/−1) level is in the gap, while a lower form at −1 would lower it. A metal counts as bonded to O and to H within 2.65 and 2.45 Å for In and 2.75 and 2.45 Å for Hf. A bond to O is broken or made if it passes that by 0.15 Å on both sides.", "film's_making": "The film is modelled by 6 cubic and periodic cells of 155 atoms, with no surface and no hydrogen of their own. They're fully oxidised (In at +3, Hf at +4), so no cation dopes them, and they have no carriers. A learned potential cooled each from a melt, at 30 K/ps from 1,900 to 700 K, at no pressure. Its cations began mixed at random, and cells so small can't show whether they would separate. 5 more of this film's cells were dropped for beginning to crystallise. r²SCAN relaxed the cells to zero pressure, though a cube keeps a shear stress, mostly of 1 to 2 GPa, and aged them: it put a vacancy (neutral, and +2) or a proton at each O, or a hydride beside each metal atom, relaxed, undid that and relaxed again, and kept forms that were over 0.04 eV lower with no O–O or metal–metal bond. A wider search can still find lower ones. A sputtered or ALD film isn't made so, and its structure may differ.", "known_errors": "The following tests are of the same methods in amorphous In–Ga–Zn oxides, and not in this film. In six cells of different compositions, r²SCAN's search went on with more starts at every O and about 70% more hops, but within its limits on which minima it pairs. That moved the barrier by at most 0.04 eV (3%), and D at 300 °C by at most 0.4 of a decade. An anneal by a learned potential, of 32 ps at up to 900 K, then led to a deeper site in two, by 0.12 and 0.18 eV (9 and 15% of the barrier, and about a decade in D), or in all six, by up to 0.5, if changes that span the cell count. In 14 cells the lowest site and the two weightiest saddles were converged again in a cell eight times as large, in r²SCAN at the lower cutoff and with no new search. The heights of 27 saddles moved by 0.12 eV (root mean square; 9% of the mean barrier), and by up to 0.3, while 1 didn't converge. None of those cells was of lowered density. Some of a site's depth in a hybrid may be a gain of the film's that r²SCAN lacks. The remaining tests were of single hops in such films. At the full cutoff and with opposite finite differences, 12 hops' r²SCAN prefactors moved by 0.08 of a decade (root mean square; 20%), but the harmonic approximation itself wasn't tested. At the same structures, 31 r²SCAN barriers differed in VASP by 0.05 eV (root mean square; 6%). Against the RPA at the same structures, 36 barriers of defects with H were on average 12% lower in r²SCAN, and 7 to 8% in HSE06 and DD-PBE0, while HISS's scattered by 12%. For 24 of bare vacancies, the root mean square difference was 5% in HSE06 and DD-PBE0, 10% in r²SCAN and 14% in HISS.", "lab_check": "Nothing that this method gives for defects in this film has been checked against measurements. Against six measured amorphous oxides with Sn or Mg, HSE06's gaps were on average 31% too narrow, and HISS's and DD-PBE0's 12 and 15% off (root mean squares). What follows is of the same method in oxides of In, Ga and Zn alone. For H⁺ in crystalline In₂O₃, HSE06's diffusivity at 450 °C was 6 times the measured one, within our bar of 30 times, but its activation energy was 44% (0.21 eV) too high, which misses our bar of 25%. In amorphous InGaZnO₄, HSE06's diffusivity (a geometric mean of eight cells) was off from four measured ones by a factor of 12 (from the logarithms' root mean square), within the bar of 30, being about 12 times too low at 100 °C and 19 times too high at 400. Its activation energy was 54% (0.44 eV) over the slope through those four, which misses the bar of 25%, and the other methods' were 46 to 68% over. The search was widened after the first comparison, in which HSE06 had a factor of 14 and 61%. The four are from one study, by way of a later paper's figure, of films rich in H whose ratio we took to be 1:1:1, and don't lie on one line: deuterium's slope up to 200 °C is 0.89 eV, and H's from 300 °C is 1.29. In crystalline ZnO, where we set no bar as measured slopes disagree, HSE06's diffusivity at 300 °C was about 85 times two measured ones, which traps may lower. Models of films' anneals and transistors' drift that were built on like calculations have missed their tests against measurements.", "cell": {"name": "cell 5", "atoms": "In50 Hf10 O95", "side_Å": 12.59, "film's_density_g/cm³": 7.47, "defects_per_cm³": "5e+20"}, "search": "426 relaxations and 361 tried hops (1 of them in the last stage) gave 296 minima and 266 saddles that were kept. Of those, 7 sites and 10 tops were converged at 540 eV and kept, which in r²SCAN at 300 °C have 89% of the defect's time and 75% of the resistance. The main ones are given.", "lowest_sites": [{"site": "O 152 (In3Hf)", "hydrogen": [{"nearest_O_Å": 1.001, "next_O_Å": 1.67, "between_those_O_Å": 2.66, "nearest_O's_metals": "In at 2.18 Å (6 O), In at 2.22 Å (6 O), In at 2.29 Å (6 O)", "Bader_charge_e": 0.62}], "film's_change": {"furthest_move": "O by 0.55 Å", "move_over_0.5_Å": "1 O", "bonds_broken": "1 In–O and 1 Hf–O", "bonds_made": "1 In–O"}, "over_the_lowest_eV": {"r²SCAN": 0.0, "HSE06": 0.0, "DD-PBE0": 0.0, "HISS": 0.0, "HSE06, relaxed": 0.0}, "share_of_the_defect's_time_in_r²SCAN": {"100 °C": "71%", "400 °C": "26%"}}, {"site": "O 116 (In4)", "hydrogen": [{"nearest_O_Å": 0.971, "next_O_Å": 1.91, "between_those_O_Å": 2.64, "nearest_O's_metals": "In at 2.14 Å (6 O), In at 2.16 Å (7 O), In at 2.36 Å (6 O)", "Bader_charge_e": 0.59}], "film's_change": {"furthest_move": "In by 1.57 Å", "move_over_0.5_Å": "1 In and 1 O", "bonds_broken": "2 In–O", "bonds_made": "2 In–O"}, "over_the_lowest_eV": {"r²SCAN": 0.1, "HSE06": 0.04, "DD-PBE0": 0.04, "HISS": 0.0, "HSE06, relaxed": 0.04}, "share_of_the_defect's_time_in_r²SCAN": {"100 °C": "10%", "400 °C": "20%"}}, {"site": "O 110 (In4)", "hydrogen": [{"nearest_O_Å": 0.983, "next_O_Å": 1.85, "between_those_O_Å": 2.82, "nearest_O's_metals": "In at 2.13 Å (6 O), In at 2.20 Å (7 O), In at 2.29 Å (6 O)", "Bader_charge_e": 0.6}], "film's_change": {"furthest_move": "In by 0.69 Å", "move_over_0.5_Å": "1 In", "bonds_broken": "1 In–O", "bonds_made": "1 In–O"}, "over_the_lowest_eV": {"r²SCAN": 0.13, "HSE06": 0.24, "DD-PBE0": 0.22, "HISS": 0.35, "HSE06, relaxed": 0.24}, "share_of_the_defect's_time_in_r²SCAN": {"100 °C": "13%", "400 °C": "28%"}}], "lowest_way_across_in_r²SCAN": {"steps": 22, "sites": "O 84 (In4), O 122 (In3), O 116 (In4), O 114 (In4), O 66 (In3Hf), O 100 (In3), O 131 (In2Hf), O 84 (In4)"}, "limiting_steps": [{"step": "the proton turns on its O", "top": "a saddle", "sites": ["In3Hf"], "H_moves_Å": 1.91, "film's_change": {"furthest_move": "O by 0.40 Å"}, "hydrogen": [{"nearest_O_Å": 0.971, "next_O_Å": 1.97, "between_those_O_Å": 2.68, "nearest_O's_metals": "Hf at 2.17 Å (7 O), In at 2.22 Å (6 O), In at 2.33 Å (6 O)", "Bader_charge_e": 0.59}], "atoms_within_3.5_Å_of_the_moving_H_xyz": "H 0.00 0.00 0.00; O -0.29 0.73 0.56; O 1.52 -0.06 -1.25; O -1.15 -1.85 -0.48; In 0.36 1.70 -1.45; In 0.93 -2.03 -0.99; Hf -1.07 -0.52 2.15; O 0.64 -1.75 1.61; O -1.33 0.63 -2.33; In -2.76 -0.46 -1.15; O -2.96 0.38 0.81; In -1.76 2.34 0.99; O 0.65 0.40 3.04; O 1.86 2.65 -0.23; Hf 2.32 -0.67 2.19; O -1.36 3.05 -0.93", "imaginary_wavenumber_cm⁻¹": 543, "over_the_lowest_site_eV": {"r²SCAN": 1.0, "HSE06": 0.92, "DD-PBE0": 0.93, "HISS": 0.87, "HSE06, relaxed": 0.92}, "prefactor_from_r²SCAN's_lowest_site_THz": {"100 °C": 76.0, "200 °C": 76.0, "300 °C": 78.0, "400 °C": 80.0}, "share_of_the_network's_resistance_in_r²SCAN": {"100 °C": "38%", "400 °C": "12%"}}, {"step": "the proton moves to another O", "top": "a saddle", "sites": ["In4", "In4"], "H_moves_Å": 3.47, "film's_change": {"furthest_move": "O by 0.46 Å", "bonds_made": "1 In–O"}, "hydrogen": [{"nearest_O_Å": 1.191, "next_O_Å": 1.23, "between_those_O_Å": 2.35, "nearest_O's_metals": "In at 2.08 Å (6 O), In at 2.09 Å (6 O), In at 2.24 Å (6 O)", "Bader_charge_e": 0.58}], "atoms_within_3.5_Å_of_the_moving_H_xyz": "H 0.00 0.00 0.00; O 0.83 -0.84 0.17; O -0.47 1.12 0.17; In 1.73 1.21 0.11; In 0.22 -0.70 2.15; In -2.17 -0.61 -0.82; O -1.83 -1.15 1.31; O 1.49 0.66 -2.01; In 1.26 -1.61 -1.72; O -0.93 -2.17 -1.55; O 1.38 1.38 2.38; O -1.84 0.92 -2.29; In -1.89 2.70 -0.05; In -0.08 1.97 -2.73; O -3.29 1.02 0.09", "imaginary_wavenumber_cm⁻¹": 911, "over_the_lowest_site_eV": {"r²SCAN": 0.97, "HSE06": 0.85, "DD-PBE0": 0.86, "HISS": 0.82, "HSE06, relaxed": 0.85}, "prefactor_from_r²SCAN's_lowest_site_THz": {"100 °C": 150.0, "200 °C": 78.0, "300 °C": 53.0, "400 °C": 41.0}, "share_of_the_network's_resistance_in_r²SCAN": {"100 °C": "9%", "400 °C": "20%"}}, {"step": "the proton turns on its O", "top": "a saddle", "sites": ["In4"], "H_moves_Å": 1.9, "film's_change": {"furthest_move": "O by 0.75 Å", "move_over_0.5_Å": "1 O", "bonds_made": "1 In–O"}, "hydrogen": [{"nearest_O_Å": 0.961, "next_O_Å": 2.02, "between_those_O_Å": 2.88, "nearest_O's_metals": "In at 2.16 Å (6 O), In at 2.20 Å (6 O)", "Bader_charge_e": 0.54}], "atoms_within_3.5_Å_of_the_moving_H_xyz": "H 0.00 0.00 0.00; O -0.30 -0.35 0.84; O 0.73 -0.33 -1.85; In 2.31 0.15 -0.67; In -0.52 1.42 -1.89; O -0.25 2.44 0.11; In -0.41 -2.47 0.46; In -2.43 0.21 0.88; O -2.30 0.56 -1.17; O 2.41 -1.47 0.60; O -0.40 -2.77 -1.58; O -2.48 -1.92 0.84; O 2.71 1.90 0.37; O -1.76 0.96 2.86", "imaginary_wavenumber_cm⁻¹": 297, "over_the_lowest_site_eV": {"r²SCAN": 0.96, "HSE06": 0.88, "DD-PBE0": 0.88, "HISS": 0.82, "HSE06, relaxed": 0.88}, "prefactor_from_r²SCAN's_lowest_site_THz": {"100 °C": 56.0, "200 °C": 60.0, "300 °C": 65.0, "400 °C": 69.0}, "share_of_the_network's_resistance_in_r²SCAN": {"100 °C": "17%", "400 °C": "9%"}}, {"step": "the proton turns on its O", "top": "a saddle", "sites": ["In2Hf"], "H_moves_Å": 2.26, "film's_change": {"furthest_move": "In by 0.39 Å", "bonds_made": "1 In–O"}, "hydrogen": [{"nearest_O_Å": 0.961, "next_O_Å": 2.6, "between_those_O_Å": 3.11, "nearest_O's_metals": "In at 2.15 Å (6 O), Hf at 2.22 Å (6 O)", "Bader_charge_e": 0.53}], "atoms_within_3.5_Å_of_the_moving_H_xyz": "H 0.00 0.00 0.00; O 0.93 0.22 -0.06; In -1.00 -0.99 -1.89; In 1.07 0.85 2.00; O -1.15 0.99 2.12; O -2.04 -1.67 0.08; O 0.44 -2.37 -1.30; O -2.43 0.74 -1.15; In -2.65 0.22 0.86; Hf 2.01 0.61 -1.96; O 0.17 0.51 -2.83; O -0.44 -1.76 2.56; O 2.02 -1.05 2.52; O 0.95 2.93 1.46; O 1.99 2.57 -1.21", "imaginary_wavenumber_cm⁻¹": 544, "over_the_lowest_site_eV": {"r²SCAN": 1.03, "HSE06": 1.13, "DD-PBE0": 1.12, "HISS": 1.27, "HSE06, relaxed": 1.13}, "prefactor_from_r²SCAN's_lowest_site_THz": {"100 °C": 650.0, "200 °C": 580.0, "300 °C": 570.0, "400 °C": 570.0}, "share_of_the_network's_resistance_in_r²SCAN": {"100 °C": "12%", "400 °C": "4%"}, "sets_the_barrier_in": ["HISS"]}, {"step": "the proton moves to another O", "top": "a saddle", "sites": ["In2Hf", "In4"], "H_moves_Å": 1.26, "film's_change": {"furthest_move": "In by 0.52 Å", "move_over_0.5_Å": "1 In", "bonds_made": "1 In–O"}, "hydrogen": [{"nearest_O_Å": 1.24, "next_O_Å": 1.25, "between_those_O_Å": 2.44, "nearest_O's_metals": "In at 2.21 Å (7 O), In at 2.28 Å (6 O), In at 2.36 Å (7 O), In at 2.45 Å (6 O)", "Bader_charge_e": 0.59}], "atoms_within_3.5_Å_of_the_moving_H_xyz": "H 0.00 0.00 0.00; O 0.16 0.92 0.82; O 0.04 -1.18 -0.42; In 0.21 -1.27 1.71; O 1.39 0.91 -1.54; In -0.26 2.48 -0.68; In 2.37 1.32 0.39; Hf 1.36 -1.05 -2.21; O -1.88 -0.70 1.96; O -2.25 2.09 0.06; O 2.52 -0.40 1.71; In -1.96 1.41 1.95; In -1.47 -2.45 -1.62; O -0.49 -1.16 -3.11; O -1.18 1.86 -2.61; O -3.07 -0.89 -1.28", "imaginary_wavenumber_cm⁻¹": 1168, "over_the_lowest_site_eV": {"r²SCAN": 1.09, "HSE06": 1.19, "DD-PBE0": 1.19, "HISS": 1.36, "HSE06, relaxed": 1.2}, "prefactor_from_r²SCAN's_lowest_site_THz": {"100 °C": 5900.0, "200 °C": 2100.0, "300 °C": 1100.0, "400 °C": 770.0}, "share_of_the_network's_resistance_in_r²SCAN": {"100 °C": "10%", "400 °C": "8%"}, "sets_the_barrier_in": ["r²SCAN", "DD-PBE0"]}, {"step": "the proton moves to another O", "top": "a saddle", "sites": ["In3Hf", "In4"], "H_moves_Å": 1.39, "film's_change": {"furthest_move": "O by 0.51 Å", "move_over_0.5_Å": "1 O", "bonds_broken": "3 In–O", "bonds_made": "1 In–O"}, "hydrogen": [{"nearest_O_Å": 1.145, "next_O_Å": 1.3, "between_those_O_Å": 2.37, "nearest_O's_metals": "In at 2.13 Å (5 O), Hf at 2.15 Å (6 O), In at 2.28 Å (6 O)", "Bader_charge_e": 0.59}], "atoms_within_3.5_Å_of_the_moving_H_xyz": "H 0.00 0.00 0.00; O 0.61 0.16 -0.95; O -0.26 0.26 1.25; In 2.01 0.77 0.54; In -0.67 2.04 -0.80; O -0.41 -2.25 -0.58; In -0.44 -1.88 1.48; Hf 0.78 -1.59 -2.20; O -2.52 1.28 -0.18; O 2.39 -0.92 1.66; In -2.36 0.80 1.83; O 1.37 2.69 -1.25; O -2.51 -1.32 1.85; O -0.43 3.19 1.14; O -1.00 1.44 -2.98", "imaginary_wavenumber_cm⁻¹": 791, "over_the_lowest_site_eV": {"r²SCAN": 1.21, "HSE06": 1.19, "DD-PBE0": 1.2, "HISS": 1.24, "HSE06, relaxed": 1.19}, "prefactor_from_r²SCAN's_lowest_site_THz": {"100 °C": 1500.0, "200 °C": 720.0, "300 °C": 460.0, "400 °C": 350.0}, "share_of_the_network's_resistance_in_r²SCAN": {"100 °C": "0%", "400 °C": "1%"}, "sets_the_barrier_in": ["HSE06", "HSE06, relaxed"]}], "long-range_barrier_eV": {"r²SCAN": 1.09, "HSE06": 1.19, "DD-PBE0": 1.19, "HISS": 1.27, "HSE06, relaxed": 1.19}, "its_range_across_methods": {"eV": 0.17, "percent_of_their_mean": 15}, "that_barrier_plus_the_lowest_site's_formation_energy_eV": {"r²SCAN": 0.07, "HSE06": 0.19, "DD-PBE0": 0.49, "HISS": 0.49, "HSE06, relaxed": 0.22}, "level_(+1/−1)_between_the_lowest_forms,_with_H⁻_alone_at_−1,_from_the_conduction_edge_eV": {"r²SCAN": 0.95, "HSE06": 0.86, "DD-PBE0": 0.56, "HISS": 0.5, "HSE06, relaxed": 0.82}, "that_level_with_the_lower_of_H⁻_and_a_hydroxyl_beside_two_trapped_electrons_eV": {"r²SCAN": 0.75, "HSE06": 0.62, "DD-PBE0": 0.33, "HISS": 0.35, "HSE06, relaxed": 0.59}, "methods_agree_on_that_one's_sign": true, "diffusivity": {"100 °C": {"log10_of_D_in_cm²/s": {"r²SCAN": -14.4, "HSE06": -15.3, "DD-PBE0": -15.1, "HISS": -17.3, "HSE06, relaxed": -15.3}, "range_in_decades": 2.8, "log10_of_D_at_the_edge": "the same", "proton's_over_deuteron's_in_r²SCAN": 2.1}, "200 °C": {"log10_of_D_in_cm²/s": {"r²SCAN": -11.8, "HSE06": -12.3, "DD-PBE0": -12.2, "HISS": -13.8, "HSE06, relaxed": -12.4}, "range_in_decades": 2.0, "log10_of_D_at_the_edge": "the same", "proton's_over_deuteron's_in_r²SCAN": 2.0}, "300 °C": {"log10_of_D_in_cm²/s": {"r²SCAN": -10.1, "HSE06": -10.4, "DD-PBE0": -10.4, "HISS": -11.6, "HSE06, relaxed": -10.5}, "range_in_decades": 1.5, "log10_of_D_at_the_edge": "the same", "proton's_over_deuteron's_in_r²SCAN": 1.8}, "400 °C": {"log10_of_D_in_cm²/s": {"r²SCAN": -8.9, "HSE06": -9.1, "DD-PBE0": -9.1, "HISS": -10.0, "HSE06, relaxed": -9.1}, "range_in_decades": 1.1, "log10_of_D_at_the_edge": "the same", "proton's_over_deuteron's_in_r²SCAN": 1.7}}, "Arrhenius_fit_of_D": {"activation_energy_eV": {"r²SCAN": 0.91, "HSE06": 1.02, "DD-PBE0": 1.01, "HISS": 1.2, "HSE06, relaxed": 1.03}, "log10_of_D0_in_cm²/s": {"r²SCAN": -2.1, "HSE06": -1.4, "DD-PBE0": -1.5, "HISS": -1.0, "HSE06, relaxed": -1.4}}, "notes": ["The defect was undone at 76 minima of charge +1, and the film gained under 0.05 eV at each.", "At 1 of these sites and saddles the modes failed, or didn't suit a minimum or a saddle, so the others' stand in."], "run_times": ["rough r²SCAN relaxations of a search, in our DFT code, 82 runs (155 atoms): 36 to 383 s each on 4 vCPUs (AMD EPYC, Intel Xeon).", "rough r²SCAN searches for saddles, from guesses or nudged elastic bands, with their descents, in our DFT code, 361 runs (156 atoms): 73 to 5,203 s each on 4 vCPUs (AMD EPYC, Intel Xeon).", "r²SCAN relaxation and single point, in our DFT code, 7 runs (156 atoms): 275 to 765 s each on 8 vCPUs (AMD EPYC, Intel Xeon).", "single points in HSE06, DD-PBE0, HISS, with the search for lower states, in our DFT code, 17 runs (156 atoms): 43 to 76 s each on one H100.", "HSE06 relaxation and single point, in our DFT code, 7 runs (156 atoms): 23 to 30 s each on one H100.", "the whole cell's rough r²SCAN force constants, by finite differences, in our DFT code, 17 runs (156 atoms): 129 to 172 s each on one H100.", "r²SCAN saddle search and single point, in our DFT code, 10 runs (156 atoms): 276 to 800 s each on 8 vCPUs (AMD EPYC, Intel Xeon).", "HSE06 saddle search and single point, in our DFT code, 10 runs (156 atoms): 30 to 39 s each on one H100.", "the molecule H₂ in each method, in our DFT code (2 atoms): 69 s on one H200."]}